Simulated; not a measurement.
{"formula": "ZrO2", "space_group": "Pca2_1", "property": "a dopant's or impurity's charge states, levels and formation energy", "of": {"defect": "P on Zr's site"}, "series": ["Guests on Zr's site in ZrO2 (Pca2_1)", "P on Zr's site in different crystals"], "results": {"r²SCAN": {"method": {"name": "r²SCAN supercell at one k-point, searched from several starting structures in PBEsol, corrected for its size, and set against HSE06's band edges, with the energies of the states that are stable or nearly so from a larger supercell of 192 atoms", "program": "VASP 6.6.1 for the supercells and the alignment of the band edges, and our DFT code for the host's permittivities, gap in HSE06 and competing phases, with our own scripts for the search, the relaxations and the size correction", "known_error": "As it's run here, 16 levels of single donors were 0.12 eV from measured ones on average, or 39% of their mean depth. It gave no value for 4 more, which may be the harder ones. The tests of the method as it's run here weren't blind: the calculation, and our rules for which values count, were refined after results on those cases had been seen, though nothing was fitted to them. With earlier builds and no larger supercell, a blind test missed our pass mark on 20 donors, whose depths were 0.15 eV from measured ones on average (75% of the mean depth). Formation energies were checked only for 8 interstitial 3d metals in Si, and were 0.43 eV (16%) from measured ones on average, and mostly too low.", "formation_energies": "They are VASP's, all lowered by 0.03 eV, which is our DFT code's difference from it on single points at a charge of +1, each with its own elements. That is because VASP's PAW files here are lighter."}, "values": {"host_band_gap_in_HSE06_eV": 5.5, "transition_levels": [{"charges": "+1/-1", "above_valence_band_eV": 3.36, "below_conduction_band_eV": 2.14}], "formation_energy_with_fermi_level_at_valence_band_top_eV": {"+1": -0.44, "0": 3.31, "-1": 6.28}, "formation_energy_with_fermi_level_in_mid_gap_eV": 2.31, "growth_for_these_energies": {"favours_the_defect": "most", "chemical_potentials_from_elements_at_0_K_eV": {"P": 0.0, "Zr": -4.09}, "in_equilibrium_with": ["elemental P", "solid Zr₂O(PO₄)₂ from the Materials Project"]}}, "bader_charges": {"method": "Bader's partition of r²SCAN's density in our DFT code, on VASP's structures and spins, in units of e. They are usually much smaller than formal charges.", "by_the_cell's_charge": {"+1": {"guest": 3.86, "atom_that_it_replaces": 2.69, "nearest_neighbours": [{"element": "O", "count": 4, "mean_charge": -1.54, "in_the_perfect_crystal": -1.34}]}, "−1": {"guest": 2.32, "atom_that_it_replaces": 2.69, "nearest_neighbours": [{"element": "O", "count": 3, "mean_charge": -1.49, "in_the_perfect_crystal": -1.34}]}}}, "second_code": {"method": "Our DFT code repeated the stable states in r²SCAN as single points on VASP's structures and spins, with its own PAW files and its own energies of the elements. It then searched each for a lower electronic state, with the spin free and the atoms held. The structures, the band edges, any change in a larger supercell and any hydrogen-like estimate are taken from the first calculation, so those aren't checked.", "levels_above_valence_band": {"(+1/−1)": {"VASP_eV": 3.36, "dft_eV": 3.37, "difference_as_percent_of_the_gap": 0.2}}, "formation_energy_from_the_elements_in_mid_gap": {"VASP_eV": 6.43, "dft_eV": 6.4, "difference_as_percent": -0.5}, "search_by_charge": {"+1": "It found no state more than 0.05 eV lower.", "−1": "It found no state more than 0.05 eV lower."}}}, "HSE06": {"method": {"name": "HSE06 supercell at one k-point, with the atoms relaxed from where r²SCAN left them after a search in PBEsol, and corrected for its size, with r²SCAN's changes of energy in a larger supercell of 192 atoms", "program": "Our DFT code, after the semilocal runs in VASP 6.6.1, with our own scripts for the search, the relaxations and the size correction", "known_error": "As it's run here, 19 levels of single donors were 0.10 eV from measured ones on average, or 32% of their mean depth. It gave no value for 1 more, which may be the harder ones. The tests of the method as it's run here weren't blind: the calculation, and our rules for which values count, were refined after results on those cases had been seen, though nothing was fitted to them. With an earlier build of VASP, no larger supercell and the atoms held, a blind test missed our pass mark on 20 donors, whose depths were 0.13 eV from measured ones on average (59% of the mean depth)."}, "values": {"host_band_gap_eV": 5.53, "transition_levels": [{"charges": "+1/-1", "above_valence_band_eV": 3.49, "below_conduction_band_eV": 2.04}]}}, "DD-RSH-CAM": {"method": {"name": "DD-RSH-CAM supercell at one k-point, with the atoms relaxed from where r²SCAN left them after a search in PBEsol, and corrected for its size, with r²SCAN's changes of energy in a larger supercell of 192 atoms", "program": "Our DFT code, after the semilocal runs in VASP 6.6.1, with our own scripts for the search, the relaxations and the size correction", "known_error": "As it's run here, 20 levels of single donors were 0.15 eV from measured ones on average, or 50% of their mean depth, and mostly too deep. The tests of the method as it's run here weren't blind: the calculation, and our rules for which values count, were refined after results on those cases had been seen, though nothing was fitted to them. With an earlier build of VASP, no larger supercell and the atoms held, a blind test missed our pass mark on 17 donors, whose depths were 0.19 eV from measured ones on average (79% of the mean depth)."}, "values": {"host_band_gap_eV": 6.48, "transition_levels": [{"charges": "+1/-1", "above_valence_band_eV": 4.26, "below_conduction_band_eV": 2.22}]}}}, "formation_energy_from_the_elements_in_mid_gap": {"about": "The guest comes from its element at 0 K, and any atom that it replaces returns to its own, so no compound limits their chemical potentials. The Fermi level is in the middle of HSE06's gap, and each method has its own lowest charge there. The elements have r²SCAN's structures and magnetic orders in each method, but for weak moments and moves worth under 0.05 eV, and any change that r²SCAN found in a larger supercell is added in each. Unless it's noted otherwise, the r²SCAN and rev-vdW-DF2 values are VASP's, shifted by our DFT code's difference from it on single points in r²SCAN. The HSE06 value comes from the same code and supercells as its levels, with no dispersion forces. The rev-vdW-DF2 value comes from single points in VASP on r²SCAN's structures and spins, at each charge within 0.5 eV of the lowest in r²SCAN. HSE06's and rev-vdW-DF2's formation energies haven't been checked against measurements. HSE06's value rests on elemental Zr, and a hybrid is poorly suited to a metal with partly filled d bands.", "r²SCAN": {"program": "VASP, shifted towards our DFT code", "charge": 1, "energy_eV": 6.4}, "HSE06": {"program": "our DFT code", "charge": 1, "energy_eV": 5.99, "by_charge_with_fermi_level_at_valence_band_top_eV": {"+1": 3.23, "−1": 10.2}}, "rev-vdW-DF2": {"program": "VASP, shifted towards our DFT code", "charge": 1, "energy_eV": 6.54}, "agreement": {"on_the_sign": "they agree", "spread_eV": 0.55, "spread_as_percent_of_the_mean_size": 9}}, "explaining_quantities": {"about": "These are for the first supercell, and the charges that came out stable, except those whose energy is only an estimate. Each functional relaxes from the last one's structure, and stops once it's predicted to gain under 8 meV more (16 in r²SCAN, after its first step), so distances may be a few hundredths of an Å off its own minimum, or still the last one's. One k-point can split bonds that should be equal, by as much as 6% for a soft centre in a narrow gap, and so a splitting of that size doesn't show a real distortion. A guest's move off its site may be false too. Orbitals are Kohn–Sham ones at the supercell's one k-point, which misses the band edges, and count from that functional's own valence-band top with no correction for the cell's charge, so they aren't transition levels. The nearest atoms needn't all be bonded.", "host_band_edges_on_r²SCAN's_structure_with_the_mean_potentials_aligned": {"r²SCAN": {"valence_band_top_eV": 0.0, "conduction_band_bottom_eV": 4.39}, "HSE06": {"valence_band_top_eV": -0.73, "conduction_band_bottom_eV": 4.77}}, "host_static_permittivity_in_r²SCAN_principal_values": [21.9, 27.6, 28.1], "r²SCAN": {"moments_and_shares": "within VASP's atomic spheres", "nearest_atoms_of_the_replaced_atom_Å": {"O": [2.04, 2.13, 2.14, 2.16, 2.16, 2.26, 2.26]}, "by_charge": {"+1": {"nearest_atoms_Å": {"O": [1.54, 1.56, 1.56, 1.58, 2.86, 2.95], "Zr": [3.1]}, "guest_off_its_site_Å": 0.77, "largest_move_of_a_host_atom_Å": 0.82, "the_cell's_moment_μB": 0, "highest_filled_orbital": {"eV": -0.02, "percent_on_the_guest": 0}, "lowest_empty_orbital": {"eV": 4.38, "percent_on_the_guest": 0}}, "-1": {"nearest_atoms_Å": {"O": [1.64, 1.68, 1.7, 2.66, 2.69, 2.81, 2.95]}, "guest_off_its_site_Å": 0.59, "largest_move_of_a_host_atom_Å": 0.35, "the_cell's_moment_μB": 0, "highest_filled_orbital": {"eV": 1.63, "percent_on_the_guest": 39}, "lowest_empty_orbital": {"eV": 4.41, "percent_on_the_guest": 0}}}}, "HSE06": {"moments_and_shares": "Hirshfeld's and Voronoi's, in our DFT code", "nearest_atoms_of_the_replaced_atom_Å": {"O": [2.04, 2.13, 2.13, 2.15, 2.16, 2.26, 2.29]}, "by_charge": {"+1": {"nearest_atoms_Å": {"O": [1.54, 1.55, 1.55, 1.57, 2.91, 3.02], "Zr": [3.08]}, "guest_off_its_site_Å": 0.79, "largest_move_of_a_host_atom_Å": 0.82, "the_cell's_moment_μB": 0, "highest_filled_orbital": {"eV": -0.04, "percent_on_the_guest": 0}, "lowest_empty_orbital": {"eV": 5.54, "percent_on_the_guest": 0}}, "-1": {"nearest_atoms_Å": {"O": [1.64, 1.67, 1.69, 2.69, 2.76, 2.83, 3.0]}, "guest_off_its_site_Å": 0.61, "largest_move_of_a_host_atom_Å": 0.37, "the_cell's_moment_μB": 0, "highest_filled_orbital": {"eV": 1.82, "percent_on_the_guest": 45}, "lowest_empty_orbital": {"eV": 5.56, "percent_on_the_guest": 0}}}}, "DD-RSH-CAM": {"moments_and_shares": "Hirshfeld's and Voronoi's, in our DFT code", "nearest_atoms_of_the_replaced_atom_Å": {"O": [2.04, 2.12, 2.12, 2.13, 2.17, 2.26, 2.32]}, "by_charge": {"+1": {"nearest_atoms_Å": {"O": [1.53, 1.53, 1.53, 1.56, 2.95, 3.08], "Zr": [3.07]}, "guest_off_its_site_Å": 0.82, "largest_move_of_a_host_atom_Å": 0.81, "the_cell's_moment_μB": 0, "highest_filled_orbital": {"eV": -0.02, "percent_on_the_guest": 0}, "lowest_empty_orbital": {"eV": 6.5, "percent_on_the_guest": 0}}, "-1": {"nearest_atoms_Å": {"O": [1.62, 1.64, 1.67, 2.73, 2.81, 2.84, 3.06]}, "guest_off_its_site_Å": 0.64, "largest_move_of_a_host_atom_Å": 0.39, "the_cell's_moment_μB": 0, "highest_filled_orbital": {"eV": 2.15, "percent_on_the_guest": 48}, "lowest_empty_orbital": {"eV": 6.52, "percent_on_the_guest": 0}}}}}, "structure": {"host": {"relaxed_in": "r²SCAN", "relaxed_by": "our DFT code", "cell": {"a": 5.286, "b": 5.072, "c": 5.097}, "sites": [["Zr", "4a", 0.0306, 0.2335, 0], ["O", "4a", 0.1342, 0.4323, 0.3583], ["O", "4a", 0.2294, 0.9637, 0.7512]], "starting_structure": "a calculated one from the Materials Project"}, "defect_in_r²SCAN": {"supercell_vectors_Å": [[10.572, 0.0, 0.0], [5.286, -10.144, 0.0], [5.286, 0.0, -10.195]], "the_16_nearest_atoms_from_the_guest_by_charge_Å": {"+1": [["O", -1.16, 0.87, -0.53], ["O", 0.13, 0.28, 1.53], ["O", 0.14, -1.37, -0.73], ["O", 1.34, 0.6, -0.57], ["O", 0.97, -2.12, 1.66], ["O", -1.88, -1.65, 1.57], ["Zr", 1.93, -0.55, -2.36], ["O", 0.17, 0.48, -3.09], ["O", -2.36, -1.86, -1.16], ["Zr", 2.33, 2.26, 0.27], ["Zr", -0.73, 2.17, -2.39], ["O", 0.64, 3.11, -1.02], ["O", -2.45, 1.1, 2.07], ["Zr", 1.95, -0.67, 2.76], ["O", 0.88, 3.07, 1.57], ["O", 2.99, -1.67, -0.99]], "-1": [["O", -0.9, 1.24, -0.59], ["O", 0.36, 0.53, 1.56], ["O", 1.48, 0.45, -0.69], ["O", 1.13, -2.01, 1.32], ["O", -1.72, -1.6, 1.31], ["O", 1.07, -2.15, -1.45], ["O", -1.92, -1.72, -1.43], ["O", -2.29, 1.17, 1.84], ["Zr", 2.13, -0.61, 2.48], ["Zr", 2.49, 2.21, -0.01], ["O", 0.35, 0.44, -3.28], ["Zr", 2.1, -0.64, -2.59], ["Zr", -0.55, 2.2, 2.53], ["Zr", -0.48, 2.17, -2.61], ["O", 0.89, 3.15, -1.3], ["Zr", -2.85, 2.15, 0.01]]}}}, "notes": {"on all the methods": ["Charges from +1 to −1 were calculated, in a supercell of 96 atoms whose images lie 10.6 Å apart. There, at one mean-value k-point, away from Γ, VASP relaxed 62 defect structures with PBEsol, and then, with r²SCAN, the best at each charge that the defect held. A relaxation stops, often at its first step in the second functional, once it is predicted to gain under 4 meV more in the first or 8 meV in the second (16 after its first step), and that gain is counted. One that runs out of steps may have up to 50 meV left. The size correction (after Kumagai and Oba) uses a static permittivity of 22 to 28 by axis. Of the structures in PBEsol, 36 began from random distortions, at charges of +1, 0 and −1. Where PBEsol left other forms near the best there, the lowest few were relaxed in r²SCAN too. Last, three in PBEsol began from the best structure of a nearby charge. That stage, with its finds carried to nearby charges, lowered the first supercell's own state by 0.63 eV at +1.", "Only the nearest neighbours are listed, so longer bonds may be left out.", "Every value leaves out spin–orbit coupling, which in r²SCAN hardly changes the host's gap.", "The host was relaxed with its symmetry kept. On a coarser k-mesh that both codes took, VASP's gap with the supercell's PAW files differs from our DFT code's in HSE06 by +0.004 eV (+0.1%), and in DD-RSH-CAM by +0.013 eV (+0.2%).", "DD-RSH-CAM's share of exact exchange comes from the electronic permittivity in r²SCAN, and wasn't made self-consistent. Fitted to the screening in the random-phase approximation on r²SCAN's bands, its inverse range is 1.49 Å⁻¹.", "The search can still miss a lower structure. In 91 settled defects of a random sample, twelve further random starting structures at each charge that they held lowered the least energy at some Fermi level by over 0.1 eV in 11, in r²SCAN's first supercell. The median of those falls was 0.4 eV (17% of the gap), and the largest 1.9 eV. Counting unstable charges too, 27 of 424 states fell by over 0.1 eV. This record's values include no such further random structures.", "To scale any error here, 0.1 eV is 1.8% of this crystal's gap in HSE06. The tests and other runs of ours that the methods' notes cite mostly used earlier builds of the programs."], "on r²SCAN": ["Aligned by the mean electrostatic potential, HSE06's valence-band top lies 0.73 eV below r²SCAN's, and its conduction-band bottom 0.38 eV above r²SCAN's, whose gap is 4.39 eV with the supercell's settings. Unless it is said below, a deep level stays put while those edges move, so its depth changes by that edge's shift.", "With r²SCAN, VASP also relaxed the states that are stable or nearly so in a larger supercell, of 192 atoms whose images lie 14.4 Å apart, and corrected them likewise. That changed their energies by +0.07 eV at +1, 0.00 eV at 0 and −0.02 eV at −1. The results include those changes, while the structures and the relaxation that follows a capture are the first cell's. Any other charge takes the change of the nearest one that was repeated. Counting from the valence-band top, the first cell alone gave (+1/−1) at 3.41 eV.", "The level (+1/−1) takes more than one electron at once (negative U), and there the charge 0 lies 0.39 eV higher.", "At a charge of +1, it has 4 O at 1.54 to 1.58 Å, where Zr had 7 O at 2.04 to 2.27 Å (of which 3 O are now 2.86 to 3.22 Å away), and lies 0.8 Å off the site, and one O atom has moved 0.8 Å towards the defect's site. At a charge of −1, it has 3 O at 1.64 to 1.70 Å, where Zr had 7 O at 2.04 to 2.27 Å (of which 4 O are now 2.66 to 2.95 Å away), and lies 0.6 Å off the site.", "Of that relaxation, 0.30 eV is the correction for the cell's size, mostly for the ions' polarisation beyond it. The motion and its forces are only those within the cell. By the forces that set off that motion, the phonons' mean energy is 72 meV, and so the Huang–Rhys factor is 17. That makes the band 0.70 eV wide at half its height in the cold, and 0.75 eV at 300 K. The two states' parabolas cross 0.61 eV up, which is the classical barrier to capture without light. Any error in HSE06's gap passes into these energies. That isn't among the levels above, since the state at a charge of 0 misses being stable by 0.39 eV where it comes nearest. In that state, with one unpaired electron and 48% of the atoms' spin on one P, it has 3 O at 1.55 to 1.58 Å, where Zr had 7 O at 2.04 to 2.27 Å (of which 4 O are now 2.53 to 3.05 Å away), and lies 0.7 Å off the site. Stiff modes rule the phonons' mean energy, so the Huang–Rhys factor is a lower bound. The hole is taken from its band's edge, though by this method it first traps itself in this crystal, by 0.52 eV, which would lower the zero-phonon line by as much. In our tests of an earlier version of this method in GaN, emission peaks were 0.15 to 0.9 eV too low, or 4 to 26% of its gap.", "O₂ is taken as no richer than at 1000 K and 1 bar, and all else is at 0 K. With the Fermi level less than 0.44 eV above the valence-band top its energy is below zero, so it would form until it had pushed the Fermi level back.", "HSE06 often makes so wide a gap too narrow, by a few tenths of an eV or, in the widest, by over 2 eV, so levels may lie further from one edge or both than is given, and one just inside the true gap may be missed. The edges' error also passes into the formation energies of charged states, and of those with a shallow or localised carrier.", "The chemical potentials rest on energies at 0 K in r²SCAN, by our DFT code, of the elements, the host and any competing phases, each relaxed within its symmetry and searched for lower magnetic states in small cells. Those phases were picked from lists of known and predicted crystals by earlier calculations and learned potentials' estimates, so one may have been missed. Unmeasured cells that seem to be only the host with a little of the guest weren't counted."], "on HSE06": ["Our DFT code then relaxed the perfect cell and three of the defect's structures in HSE06, on the same lattice. The perfect cell's atoms moved by up to 0.02 Å, which gained 0.05 eV, and the defect's structures were given the same moves beforehand. The valence-band top and the gap of 5.53 eV are HSE06's by our DFT code for the crystal's own cell, whose atoms were relaxed likewise, but on a k-mesh and with its symmetry kept. That widened the gap by 0.03 eV.", "At each structure's end our DFT code searched for a lower electronic state, with the net spin free. The atoms were held in that search, so it can miss a state that is lower only once they have moved. For the states that count it found none more than 0.03 eV lower.", "With r²SCAN, VASP also relaxed the states that are stable or nearly so in a larger supercell, of 192 atoms whose images lie 14.4 Å apart, and corrected them likewise. That changed their energies by +0.07 eV at +1, 0.00 eV at 0 and −0.02 eV at −1. HSE06 wasn't run in that cell, and its energies at those charges are given the same changes. Any other charge takes the change of the nearest one that was repeated.", "As the Fermi level rises through the gap, the defect's charge goes from +1 to −1. (+1/−1) lies 3.49 eV above the valence-band top and 2.04 eV below the conduction-band bottom. It takes more than one electron at once (negative U), and there the charge 0 lies 0.62 eV higher.", "Counting from the valence-band top, the study from r²SCAN's energies, in HSE06's gap of 5.50 eV on r²SCAN's structure, has (+1/−1) at 3.36 eV.", "At a charge of +1, it has 4 O at 1.54 to 1.57 Å, where Zr had 7 O at 2.04 to 2.29 Å (of which 3 O are now 2.91 to 3.26 Å away), and lies 0.8 Å off the site, and one O atom has moved 0.8 Å towards the defect's site. At a charge of −1, it has 3 O at 1.64 to 1.69 Å, where Zr had 7 O at 2.04 to 2.29 Å (of which 4 O are now 2.69 to 3.00 Å away), and lies 0.6 Å off the site.", "The defect's own relaxation in HSE06 gained 0.04 eV at +1, 0.05 eV at 0 and 0.03 eV at −1.", "HSE06 often makes so wide a gap too narrow, by a few tenths of an eV or, in the widest, by over 2 eV, so levels may lie further from one edge or both than is given, and one just inside the true gap may be missed."], "on DD-RSH-CAM": ["Our DFT code then relaxed the perfect cell and three of the defect's structures in DD-RSH-CAM, on the same lattice. The perfect cell's atoms moved by up to 0.06 Å, which gained 0.20 eV, and the defect's structures were given the same moves beforehand. The valence-band top and the gap of 6.48 eV are DD-RSH-CAM's by our DFT code for the crystal's own cell, whose atoms were relaxed likewise, but on a k-mesh and with its symmetry kept. That widened the gap by 0.08 eV. DD-RSH-CAM's share of exact exchange falls from 100% at short range to 20% at long range, which is the inverse of the crystal's electronic permittivity, and is half way between at 0.3 Å. Where a band edge is made of d levels whose shell isn't full, DD-RSH-CAM's gap can be far too wide: by 1 to 3 eV in the monoxides from MnO to NiO (Liu et al., 2020, J. Phys.: Condens. Matter 32, 015502). In our tests it is 0.7 eV too wide in TiO₂, whose shell is empty, and in LiCoO₂, whose cobalt has no moment, it is 6.5 eV where HSE06 gives 4.2.", "At each structure's end our DFT code searched for a lower electronic state, with the net spin free. The atoms were held in that search, so it can miss a state that is lower only once they have moved. For the states that count it found none more than 0.03 eV lower.", "With r²SCAN, VASP also relaxed the states that are stable or nearly so in a larger supercell, of 192 atoms whose images lie 14.4 Å apart, and corrected them likewise. That changed their energies by +0.07 eV at +1, 0.00 eV at 0 and −0.02 eV at −1. DD-RSH-CAM wasn't run in that cell, and its energies at those charges are given the same changes. Any other charge takes the change of the nearest one that was repeated.", "As the Fermi level rises through the gap, the defect's charge goes from +1 to −1. (+1/−1) lies 4.26 eV above the valence-band top and 2.22 eV below the conduction-band bottom. It takes more than one electron at once (negative U), and there the charge 0 lies 0.73 eV higher.", "Counting from the valence-band top, the study from r²SCAN's energies, in HSE06's gap of 5.5 eV, has (+1/−1) at 3.36 eV. That puts (+1/−1) 2.14 eV below HSE06's conduction-band bottom.", "At a charge of +1, it has 4 O at 1.53 to 1.56 Å, where Zr had 7 O at 2.03 to 2.33 Å (of which 3 O are now 2.95 to 3.30 Å away), and lies 0.8 Å off the site, and one O atom has moved 0.8 Å towards the defect's site. At a charge of −1, it has 3 O at 1.62 to 1.67 Å, where Zr had 7 O at 2.03 to 2.33 Å (of which 4 O are now 2.73 to 3.06 Å away), and lies 0.6 Å off the site.", "The defect's own relaxation in DD-RSH-CAM gained 0.17 eV at +1, 0.15 eV at 0 and 0.11 eV at −1."]}, "run_times": ["HSE06 single point, with a search for lower states, in our DFT code (96 atoms): 512 s on 8 vCPUs (AMD EPYC).", "HSE06 relaxation, with a search for lower states, in our DFT code, 3 runs (96 atoms): 405 to 690 s each on 8 vCPUs (AMD EPYC).", "HSE06 band edges of the host in our DFT code (12 atoms): 16 s on 16 vCPUs (AMD EPYC).", "HSE06 relaxation of the host's own cell in our DFT code (12 atoms): 37 s on 8 vCPUs (AMD EPYC).", "HSE06 band edges of the host in our DFT code (12 atoms): 73 s on 8 vCPUs (Intel Xeon).", "HSE06 relaxation, with a search for lower states, in our DFT code (96 atoms): 24 s on one H200.", "DD-RSH-CAM single point, with a search for lower states, in our DFT code (96 atoms): 825 s on 8 vCPUs (AMD EPYC).", "DD-RSH-CAM relaxation, with a search for lower states, in our DFT code, 4 runs (96 atoms): 855 to 2,096 s each on 8 vCPUs (AMD EPYC, Intel Xeon).", "DD-RSH-CAM band edges of the host in our DFT code (12 atoms): 26 s on 16 vCPUs (AMD EPYC).", "DD-RSH-CAM relaxation of the host's own cell in our DFT code (12 atoms): 79 s on 8 vCPUs (AMD EPYC).", "DD-RSH-CAM band edges of the host in our DFT code (12 atoms): 36 s on 8 vCPUs (AMD EPYC).", "HSE06 single point of a reference in our DFT code, 2 runs (2 to 4 atoms): 20 to 41 s each on 8 vCPUs (AMD EPYC).", "r²SCAN single point, with a search for lower states, in our DFT code, 3 runs (96 atoms): 106 to 165 s each on 8 vCPUs (AMD EPYC, Intel Xeon).", "r²SCAN single point of a reference in our DFT code, 2 runs (2 to 4 atoms): 3 to 8 s each on 8 vCPUs (AMD EPYC)."]}